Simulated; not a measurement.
{"formula": "Ca2Pd3Sb", "space_group": "R-3m", "property": "relaxed structure and formation energy", "method": {"name": "r²SCAN", "program": "dft", "known_error": "On alloys and other crystals with few anions or none in our tests, it missed measured formation enthalpies by 0.05 eV per atom and volumes by 1.5% on average. Its competing phases and elements may have used any of our builds. Put on one zero, their energies agreed within 0.13 meV per atom in nine of ten, but about one magnetic run in fifty ended in another state."}, "notes": ["A learned potential took the relaxation's first steps, and DFT finished it. No distortion of lower symmetry was looked for, except any that an order of spins or orbitals brings, so the crystal may be unstable against one.", "The values with spin–orbit coupling rest on a further run, with no atom moved. All the others leave it out.", "The hull is built from a list of measured and predicted phases of these elements, in the same method. Most of those were relaxed by a learned potential and then loosely by DFT, which in a few left the potential's cell as it was.", "In our tests the cohesive energies of 22 transition metals missed by 0.4 eV per atom on average, and a compound carries its elements' errors in proportion.", "The states at the Fermi level are averaged over about 0.1 eV.", "The formation energy is relative to fcc Ca, fcc Pd (ferromagnetic in r²SCAN, unlike the real metal; the moments lower that metal by about 10 meV per Pd atom) and rhombohedral Sb."], "values": {"formation_energy_eV_per_atom": -0.825, "energy_above_hull_meV_per_atom": 39, "cohesive_energy_eV_per_atom": 3.99, "band_gap_eV": 0.0, "states_at_fermi_level_per_eV_per_atom": 0.41, "unenhanced_sommerfeld_coefficient_mJ_per_K2_per_mol_of_atoms": 0.97, "density_g_per_cm3": 7.13, "volume_Å3_per_atom": 20.22, "magnetic_order": "none", "formation_energy_with_spin_orbit_eV_per_atom": -0.82, "band_gap_with_spin_orbit_eV": 0.0, "states_at_fermi_level_with_spin_orbit_per_eV_per_atom": 0.41, "dimensions_of_bonding": 3, "is_polar": false, "nearest_neighbours_Å": {"Pd–Sb": 2.73, "Ca–Pd": 3.17}, "neighbours": {"Ca": "9 Pd (3 at 3.17 and 6 at 3.27 Å), 4 Ca (1 at 3.28 and 3 at 3.45 Å) and 3 Sb at 3.32 Å", "Pd": "2 Sb at 2.73 Å, 4 Pd at 2.83 Å and 6 Ca (2 at 3.17 and 4 at 3.27 Å)", "Sb": "6 Pd at 2.73 Å and 6 Ca at 3.32 Å [icosahedron]"}, "lowest_mixture_of_other_formulas": [{"formula": "CaPd2", "space_group": "Fd-3m", "share_of_atoms": 0.5, "formation_energy_eV_per_atom": -0.716, "structure_is_from": "the Materials Project"}, {"formula": "CaPdSb", "space_group": "Pnma", "share_of_atoms": 0.5, "formation_energy_eV_per_atom": -1.014, "structure_is_from": "the Materials Project"}], "energy_above_that_mixture_meV_per_atom": 39}, "structure": {"cell": {"a": 5.669, "c": 13.074}, "sites": [["Ca", "6c", 0, 0, 0.3746], ["Pd", "9d", 0.5, 0, 0.5], ["Sb", "3a", 0, 0, 0]], "relaxed_in": "r²SCAN", "before_relaxation": {"source": "a calculated one from the Alexandria database", "space_group": "R-3m", "cell": {"a": 5.757, "c": 12.995}, "sites": [["Ca", "6c", 0, 0, 0.3739], ["Pd", "9d", 0.5, 0, 0.5], ["Sb", "3a", 0, 0, 0]]}}, "notes_on_the_results": {"notes": ["Another structure of this formula, one from Alexandria in space group P6_3/mmc, lies 5 meV per atom below the crystal, which counts as a tie, and has nearly the same volume.", "No lower state came from starting with parallel spins."]}, "run_times": {"relaxation_and_ground_state": ["The learned potential PET-MAD, first guess at the structure, which DFT may not use (6 atoms): 11 s on 4 vCPUs (AMD EPYC).", "r²SCAN single point, 5 runs (6 atoms): from 8 s (7×7×7 k-mesh, light settings) to 27 s (9×9×9 k-mesh) on 4 vCPUs (Intel Xeon), summing to 64 s.", "r²SCAN relaxation (6 atoms, 7×7×7 k-mesh, 5 steps): 17 s on 4 vCPUs (Intel Xeon).", "r²SCAN relaxation (6 atoms, 9×9×9 k-mesh, 5 steps): 6 s on 16 vCPUs (AMD EPYC).", "r²SCAN single point with band energies (6 atoms, 7×7×7 k-mesh, bands at 189 k-points): 16 s on 4 vCPUs (Intel Xeon).", "r²SCAN single point with density of states (6 atoms, 175 k-points, 1,400-point k-mesh for the density of states): 12 s on 4 vCPUs (Intel Xeon).", "r²SCAN+SOC single point with density of states (6 atoms, 175 k-points, 1,400-point k-mesh for the density of states): 16 s on 16 vCPUs (AMD EPYC).", "Together these used 14 vCPU-minutes."]}}